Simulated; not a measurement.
{"formula": "Sm2Zn(SO4)2(TeO3)2", "space_group": "P-1", "property": "lattice thermal conductivity", "of": {"temperature_K": 600}, "method": {"name": "the phonons' Boltzmann equation with three-phonon, four-phonon and isotope scattering, and wave-like tunnelling between branches, on forces from r²SCAN", "program": "Our DFT code, phono3py 4.13 and FourPhonon 1.3, with our own scripts for the force constants", "known_error": "In our tests near 300 K, some in PBEsol, crystals that were too anharmonic for this method or had imaginary modes came out at 0.3 to 4 times the measured value."}, "notes": ["The crystal is taken as perfectly ordered, and any mixing of its elements on one kind of site, as in a solid solution, would usually lower the conductivity, and greatly if their masses differ widely.", "An element's sites are numbered in the order in which the structure lists them.", "Wavevectors q are in the reciprocal axes of the conventional cell.", "Our tests of these vibrations against measurement had no crystal with a partly filled 4f shell in the core.", "The values leave out spin–orbit coupling.", "The remaining notes are on the crystal's structure and ground state.", "Sm is calculated as trivalent, with its 4f electrons held in the core, so their moment and levels are left out. Its PAW file is pslibrary's, regenerated with an added f projector that was set by agreement with VASP.", "Sm's empty 4f level may really lie below the conduction band, and narrow the gap.", "The gap in r²SCAN is usually too narrow, unless a real 4f level lies inside it.", "The ground state's values with spin–orbit coupling are our DFT code's without it, plus the changes that VASP finds in r²SCAN, since our DFT code can't add it with our PAW files that hold 4f electrons in the core."], "caution": "Some of these results are doubtful; see the notes after them.", "structure": {"cell": {"a": 5.314, "b": 7.912, "c": 8.184, "alpha": 64.3, "beta": 73.12, "gamma": 85.99}, "sites": [["Sm", "2i", 0.0834, 0.2507, 0.5168], ["Zn", "1a", 0, 0, 0], ["Te", "2i", 0.4815, 0.7312, 0.1573], ["S", "2i", 0.2312, 0.7521, 0.7529], ["O", "2i", 0.0964, 0.5918, 0.7591], ["O", "2i", 0.1256, 0.774, 0.929], ["O", "2i", 0.1786, 0.9205, 0.5893], ["O", "2i", 0.2497, 0.9241, 0.1628], ["O", "2i", 0.2542, 0.5647, 0.3911], ["O", "2i", 0.2813, 0.1908, 0.7543], ["O", "2i", 0.4835, 0.2707, 0.281]], "relaxed_in": "r²SCAN", "starting_structure": "a calculated one from the Materials Project"}, "values": {"conductivity_W_per_m_K": null}, "ground_state": {"method": "r²SCAN", "program": "our DFT code", "energy_above_hull_meV_per_atom": 0, "magnetic_order_without_4f_moments": "none"}, "notes_on_the_results": {"notes": ["The conductivity isn't settled, since the calculation gives its phonons a mean width of 11.2% of their frequencies, which is too wide for the method, whose limit is 8%. That width may be the method's error, since the crystal has stiff bonds, with phonons up to 1224 cm⁻¹, and where such bonds swing, as in a molecular ion, this method can overstate four-phonon scattering. Without four-phonon scattering, whose calculated rates are unsure once they are so high, the mean width would be 4.0%. The fitted force constants give no imaginary phonon.", "The solution itself came to 0.87 W/(m K), as a mean over directions. That and the figures below may be far off, and count as no values. In our tests, crystals that were too anharmonic mostly came out at 0.4 to 0.9 times their measured conductivities, but CuI at 4 times. The force constants were fitted to the forces in 142 randomly displaced supercells, with Born charges found by perturbation theory in our DFT code with r²SCAN.", "By direction, the solution came to 1.05 W/(m K) along a, 0.77 along b and 0.75 along c, and its principal values are 0.72, 0.82 and 1.08. The lowest lies 31° from c.", "The heat capacity is 2.61 MJ/(m³ K). In displacements as large as classical thermal motion's, the cubic forces are 19% of the harmonic ones. The strongest bonds set that figure, which says little of a loosely held atom. Over all the modes, most of which carry little heat, the phonons' widths are on average 11.2% of their frequencies, and would be 4.0% without four-phonon scattering. Four-phonon collisions make 50% of the scattering of those that carry the heat.", "Half of the heat is carried by phonons below 43 cm⁻¹, and nine tenths below 464, in a spectrum that reaches 1224 and whose widest gap runs from 783 to 987. Half is carried by free paths of over 3.3 nm, in modes that hold 0.75% of the heat capacity. Half is carried by phonons that are faster than 2.3 km/s, and half by those that live longer than 1.5 ps. These medians follow whichever modes still carry the heat, so more scattering can raise them.", "By frequency, in steps of 100 cm⁻¹ from zero, the shares of the heat are 71, 10, 6, 2, 3, 1 and 3%, with 5% above 700. By branch, counted from the lowest at each wavevector, the first 6 carry 25, 28, 12, 2, 1 and 1%, and the other 57 together 30%.", "These are the 8 modes with the largest shares of the heat on this mesh of 315 wavevectors, each with its number of equivalent wavevectors, its frequency, speed and lifetime, and their joint share: branch 2 at q = (0, 1/7, 0), ×2, 16 cm⁻¹, 2.5 km/s, 13 ps, 2.8%; branch 2 at q = (1/9, 0, 0), ×2, 20 cm⁻¹, 2.8 km/s, 8.3 ps, 2.6%; branch 3 at q = (0, 0, 1/5), ×2, 36 cm⁻¹, 3.6 km/s, 4.3 ps, 2.4%; branch 2 at q = (1/9, −1/7, 0), ×2, 27 cm⁻¹, 2.7 km/s, 8.8 ps, 2.2%; branch 1 at q = (0, 0, 1/5), ×2, 23 cm⁻¹, 2.6 km/s, 7.2 ps, 2.1%; branch 2 at q = (1/9, 0, 1/5), ×2, 22 cm⁻¹, 2.8 km/s, 5.8 ps, 1.9%; branch 1 at q = (0, 1/7, 0), ×2, 8 cm⁻¹, 2.3 km/s, 10 ps, 1.8%; branch 1 at q = (1/9, 0, 0), ×2, 15 cm⁻¹, 2.3 km/s, 7.8 ps, 1.6%. The modes nearest Γ also stand for the longer waves that the mesh misses, so their shares, and those of the lowest frequencies, depend on the mesh. The four-phonon rates are sampled at random, so the lifetime and share of a mode that is scattered mostly that way can be far off.", "It would be 75% higher without four-phonon scattering, the same with one isotope of each element, and the same by relaxation times, which treat every collision as resisting the flow. Tunnelling between modes gives 55% of it, or 0.48 W/(m K), which is left out of the shares of the heat above. Our own correction for the longest sound waves, which phono3py's mesh samples poorly, gives 7% of the conductivity. In grains of 100 nm, whose walls scatter every phonon, it is 0.84 W/(m K), or 97% as much. That includes 0.48 W/(m K) of tunnelling, which was calculated again with the walls' scattering added to the modes' widths. Of the heat in those grains, tunnelling aside, half is carried below 46 cm⁻¹ and nine tenths below 481, and the lowest three branches carry 63%. With tunnelling, the conductivity within such a grain is 1.02 W/(m K) along a, 0.74 along b and 0.72 along c. Tunnelling isn't calculated again for the mean values without four-phonon scattering and with one isotope of each element, but is held at 0.48 W/(m K).", "By the fitted force constants, the lowest optical mode at Γ is 61 cm⁻¹, with 52% of its kinetic energy on O (25% on O1 and 22% on O7) and 29% on Sm; and the lowest mode of the waves that double the cell, at q = (0, 1/2, 0), is 20 cm⁻¹, moving the atoms mostly along a, with 32% of its kinetic energy on Sm, 32% on O, 20% on Te and 11% on S. Under 40 cm⁻¹ the fit can be off by tens of cm⁻¹, and can hide a weak instability. A mode can be low because its atoms are heavy, so these shares needn't show which atom is held most loosely.", "At 600 K its phonons are strongly damped. Heat then also shifts their frequencies, which is left out, and can change the value by a third or more. The widths and the four-phonon share may be too high, and the conductivity too low, since the crystal has stiff bonds, with phonons up to 1224 cm⁻¹, and where such bonds swing, as in a molecular ion, this method can overstate four-phonon scattering. The 4f levels of Sm, which scatter phonons and hold heat in a real crystal, are left out.", "A separate calculation of its harmonic spectrum, by frozen waves, found no imaginary mode at its own wavevectors."]}, "run_times": {"this_property": ["Drawing of randomly displaced supercells: 3 s on 4 vCPUs (AMD EPYC).", "Our DFT code, r²SCAN single point, 130 runs: from 9 s (84 atoms, 4 k-points) to 32 s (84 atoms, 2×2×2 k-mesh) on 16 vCPUs (AMD EPYC), summing to 31 min.", "Our DFT code, r²SCAN single point, 16 runs: from 17 s (63 atoms, 3 k-points) to 26 s (63 atoms, 4 k-points) on 4 vCPUs (AMD EPYC), summing to 6.2 min.", "Our DFT code, r²SCAN DFPT permittivity and Born charges with their ground state (21 atoms, 45 k-points): 2.3 min on 16 vCPUs (AMD EPYC).", "phono3py and FourPhonon, phonon Boltzmann transport with three-phonon scattering and randomly sampled four-phonon processes, after a fit of force constants to given forces (21 atoms, 315 three-phonon q-points): 28 min on 16 vCPUs (AMD EPYC).", "Together these used 17 vCPU-hours."]}}